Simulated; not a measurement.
{"material": "amorphous HfSiO₄", "defect": "Ir in place of Hf", "method": "These results are calculated by density functional theory, in the hybrid HSE06 unless a key names another functional. The film is modelled by 6 periodic cells, with no surface, which were chosen from 8 for a low energy, a wide gap and few dangling bonds. First the learned potential PET-MAD-S 1.6 quenched them from the melt at about 70 K/ps, with springs to keep hot anions from pairing. r²SCAN then aged each by keeping whichever of over 100 local disturbances lowered it, and r²SCAN+rVV10 relaxed it to zero stress. Plain r²SCAN then relaxed its atoms once more. Each site is a random Hf atom of a cell. The film only relaxes about the defect, and isn't melted or annealed with it, so an impurity that was there during growth may be bonded otherwise. Our plane-wave PAW DFT code relaxed each charge at fixed volume and spin, first in r²SCAN (500 eV) from distorted starts and from the neighbouring charges' structures, and then in HSE06 (450 eV) from the best of those, at Γ. Spin–orbit coupling and zero-point motion are left out. Charged cells have Kumagai and Oba's correction, and vertical levels that of Gake et al., both in our own code, with the film's dielectric constants from perturbation theory in r²SCAN, at Γ in one to three of its cells.", "known_error": "In our tests, mostly on vacancies, H and main-group guests in oxides and nitrides, a site's thermodynamic level in HSE06 moved by 0.05 eV in VASP at the same structures (root mean square), by 0.2 in a cell four times as large, and by 0.2 with 60% more starts, which moved a mean of six sites by 0.1. Most hardly moved, and a few by 1 eV or more. Those starts moved HSE06's vertical levels by 0.4 eV, and formation energies in both HSE06 and r²SCAN by 0.2, apart from two sites in Si₃N₄. Where we compared them, HSE06's gaps of such cells lay from about 1.5 eV under measured ones (SiO₂ and AlN) to about 1 over (Nb₂O₅), so whether a level near an edge is in a real film's gap isn't settled.", "check_against_measurements": "In HSE06, eleven vertical levels in amorphous oxides were 0.9 eV from measured absorption, photoemission and detrapping energies (root mean square), which misses our bar of 0.6, though an absorption also has the attraction that these leave out. The error in a change was 1.2 eV, against 2.1 for predicting none. HSE06's thermodynamic levels in two silicate glasses failed against redox potentials in melts: under 80% of pairs were in order, and changes were worse than predicting none. A melt compensates each charge and these cells don't, and the errors follow the defect's charge, by about 1 eV for each unit.", "definitions": "A level is the Fermi level at which two relaxed charges are equal in energy, whatever barrier lies between them. A vertical level keeps the atoms of its first charge, and has no attraction between electron and hole. Each method's edges are its own highest filled and lowest empty levels of the same cell with nothing added. They can be tail states, and they and the film's own traps can lie on the miscoordinated atoms that a fast quench leaves. U is the level at which a charge gains an electron less that at which it loses one. It is given only at sites where every carrier is on or beside the defect, and the spin on the Ir changes in both steps with no bond between anions made or broken, so its mean needn't be the difference of the mean levels. A carrier counts as spread if under about half of it lies in a sphere of 15 atoms' volume. So small a cell can't hold a shallow, hydrogen-like state. A state with no unpaired electron is spin-restricted. Each method has its own state of each charge, which is the lowest that it found, except that one with a spread carrier has to be 0.7 eV lower to count, and one with a carrier trapped elsewhere 0.5 eV. Charges that weren't tried can be lower, as the film itself can trap further carriers. A bond is any contact within 0.45 Å of the covalent radii's sum that no third atom bridges at over 80°. Formation energies have the Fermi level at the method's own valence edge, and exchange atoms with fcc Ir and hcp Hf. They leave out what the glass itself gained, where undoing the defect shows a gain. If the Ir held all the change, its formal valence would be the charge plus 4. An atom's spin or share is that in its Voronoi cell.", "charges_tried": ["+1", "0", "−1", "−2", "−3"], "site": "4 of 6", "place_angstrom": [10.28, 2.3, 8.36], "bonds_of_the_Hf_that_was_there_in_r2scan": "O at 1.96, O at 2.02, O at 2.17, O at 2.19, O at 2.22, O at 2.25, O at 2.33 Å", "the_host_cells_atoms_by_number_of_bonds_in_r2scan": {"Hf": {"5": 4, "6": 9, "7": 5}, "O": {"2": 37, "3": 33, "4": 2}, "Si": {"4": 18}}, "structure_before_relaxing_made_from_the_r2scan_host": {"lattice_angstrom": [[11.671, 0.136, -0.065], [0.136, 11.793, 0.113], [-0.066, 0.114, 11.023]], "positions_angstrom": {"Hf1": [11.41, 11.2, 8.56], "Hf2": [4.65, 9.94, 5.41], "Hf3": [6.62, 8.73, 2.95], "Hf4": [5.67, 0.86, 3.98], "Hf5": [9.27, 8.8, 1.05], "Hf6": [10.23, 3.2, 1.16], "Hf7": [3.83, 8.27, 1.97], "Hf8": [5.29, 6.45, 5.55], "Hf9": [5.61, 5.52, 9.22], "Hf10": [6.31, 8.98, 8.08], "Hf11": [6.39, 11.01, 0.47], "Hf12": [8.24, 10.66, 5.15], "Hf13": [5.71, 2.35, 0.66], "Hf14": [7.97, 11.83, 8.65], "Hf15": [9.15, 7.39, 5.7], "Hf16": [7.79, 4.68, 6.71], "Hf17": [9.25, 2.15, 4.93], "O18": [7.54, 10.64, 6.95], "O19": [0.67, 1.09, 8.43], "O20": [11.48, 3.58, 7.49], "O21": [1.17, 6.86, 9.68], "O22": [1.81, 2.32, 6.34], "O23": [0.93, 4.69, 5.54], "O24": [10.71, 7.82, 8.32], "O25": [3.38, 10.98, 4.02], "O26": [9.76, 3.53, 10.1], "O27": [8.96, 8.13, 10.3], "O28": [9.8, 1.26, 1.34], "O29": [9.29, 5.88, 3.7], "O30": [0.27, 10.84, 6.74], "O31": [4.72, 10.29, 7.57], "O32": [9.98, 5.2, 1.3], "O33": [6.14, 0.87, 2.03], "O34": [3.28, 0.73, 7.89], "O35": [2.2, 9.01, 2.75], "O36": [5.1, 0.8, 10.74], "O37": [0.75, 9.47, 9.25], "O38": [7.55, 3.04, 0.27], "O39": [1.28, 7.79, 7.23], "O40": [2.63, 3.85, 2.88], "O41": [7.49, 4.55, 8.91], "O42": [5.82, 8.44, 6.19], "O43": [0.48, 3.04, 1.47], "O44": [7.77, 3.82, 4.8], "O45": [8.24, 8.19, 7.69], "O46": [6.71, 10.28, 9.63], "O47": [8.19, 11.91, 10.83], "O48": [2.85, 3.02, 0.34], "O49": [10.01, 11.86, 4.85], "O50": [3.21, 7.4, 0.32], "O51": [4.95, 3.49, 9.88], "O52": [6.02, 0.78, 8.04], "O53": [11.15, 2.63, 5.03], "O54": [9.58, 10.19, 8.83], "O55": [1.72, 5.28, 0.78], "O56": [2.62, 9.2, 5.48], "O57": [9.0, 2.96, 6.75], "O58": [11.02, 7.04, 5.2], "O59": [4.76, 8.36, 3.94], "O60": [8.16, 2.05, 8.95], "O61": [5.77, 5.23, 7.15], "O62": [3.35, 5.34, 9.81], "O63": [4.64, 2.51, 4.15], "O64": [10.49, 0.72, 9.95], "O65": [5.55, 7.44, 8.97], "O66": [5.17, 9.63, 1.46], "O67": [9.67, 0.57, 7.51], "O68": [6.45, 5.68, 0.0], "O69": [5.45, 6.95, 2.13], "O70": [7.2, 4.95, 2.42], "O71": [1.85, 6.92, 4.72], "O72": [10.32, 10.45, 0.78], "O73": [4.59, 5.15, 4.21], "O74": [0.56, 10.4, 4.23], "O75": [7.75, 9.99, 1.79], "O76": [9.26, 3.27, 3.03], "O77": [0.17, 5.55, 3.18], "O78": [9.28, 5.81, 6.89], "O79": [6.27, 10.54, 4.17], "O80": [7.31, 6.32, 5.37], "O81": [7.77, 7.42, 1.72], "O82": [2.49, 3.04, 8.75], "O83": [10.49, 7.73, 2.14], "O84": [10.0, 9.55, 5.61], "O85": [8.04, 8.71, 4.37], "O86": [7.51, 0.94, 4.7], "O87": [4.97, 3.69, 1.9], "O88": [4.8, 0.22, 5.76], "O89": [3.67, 6.99, 6.59], "Si90": [9.37, 8.56, 8.81], "Si91": [6.72, 6.18, 1.47], "Si92": [3.33, 3.66, 9.94], "Si93": [0.61, 7.98, 8.66], "Si94": [10.43, 6.18, 2.49], "Si95": [9.82, 11.92, 0.34], "Si96": [11.12, 10.73, 5.34], "Si97": [4.7, 0.16, 7.4], "Si98": [4.22, 3.85, 3.33], "Si99": [2.11, 9.98, 4.02], "Si100": [0.49, 3.26, 6.1], "Si101": [2.05, 1.76, 7.84], "Si102": [0.53, 5.99, 4.7], "Si103": [2.3, 6.34, 10.68], "Si104": [8.12, 3.38, 9.85], "Si105": [1.89, 3.8, 1.45], "Si106": [8.33, 4.56, 3.47], "Si107": [2.34, 7.66, 6.06], "Ir108": [10.28, 2.3, 8.36]}}, "gap_in_hse06_ev": 5.93, "gap_in_r2scan_ev": 4.77, "levels": [{"charges": "+1/0", "above_valence_edge_in_hse06_ev": 1.55, "below_conduction_edge_in_hse06_ev": 4.39, "above_valence_edge_in_r2scan_ev": 0.99}, {"charges": "0/−1", "above_valence_edge_in_hse06_ev": 2.71, "below_conduction_edge_in_hse06_ev": 3.22, "above_valence_edge_in_r2scan_ev": 2.08}, {"charges": "−1/−2", "above_valence_edge_in_hse06_ev": 3.69, "below_conduction_edge_in_hse06_ev": 2.24, "above_valence_edge_in_r2scan_ev": 2.61}, {"charges": "−2/−3", "above_valence_edge_in_hse06_ev": 4.07, "below_conduction_edge_in_hse06_ev": 1.87, "above_valence_edge_in_r2scan_ev": 3.23}], "vertical_levels": [{"from_charge": "+1", "to_charge": "0", "above_valence_edge_in_hse06_ev": 2.48, "below_conduction_edge_in_hse06_ev": 3.45}, {"from_charge": "0", "to_charge": "+1", "above_valence_edge_in_hse06_ev": 0.66, "below_conduction_edge_in_hse06_ev": 5.28}, {"from_charge": "0", "to_charge": "−1", "above_valence_edge_in_hse06_ev": 4.02, "below_conduction_edge_in_hse06_ev": 1.91}, {"from_charge": "−1", "to_charge": "0", "above_valence_edge_in_hse06_ev": 1.43, "below_conduction_edge_in_hse06_ev": 4.5}, {"from_charge": "−1", "to_charge": "−2", "above_valence_edge_in_hse06_ev": 6.48, "below_conduction_edge_in_hse06_ev": -0.55, "notes_on_hse06": ["Here it lies within the conduction band."]}, {"from_charge": "−2", "to_charge": "−1", "above_valence_edge_in_hse06_ev": 1.81, "below_conduction_edge_in_hse06_ev": 4.12}, {"from_charge": "−2", "to_charge": "−3", "above_valence_edge_in_hse06_ev": 5.35, "below_conduction_edge_in_hse06_ev": 0.58}, {"from_charge": "−3", "to_charge": "−2", "above_valence_edge_in_hse06_ev": 2.82, "below_conduction_edge_in_hse06_ev": 3.11}], "u_by_charge_in_hse06_ev": {"0": 1.16, "−1": 0.98, "−2": 0.38}, "states_in_hse06": [{"charge": "+1", "unpaired_electrons": 2, "carriers": "on or beside the defect", "lowest_of_the_charges_tried_at_fermi_levels": "below 1.55 eV", "formation_energy_in_r2scan_ev": 8.93, "correction_included_in_hse06_ev": 0.1, "bonds_of_the_added_Ir": "O at 1.83, O at 1.88, O at 1.95, O at 1.95, O at 2.08, O at 2.17 Å", "atoms_with_most_spin": [{"atom": "Ir108", "spin": 1.14}, {"atom": "O20", "spin": 0.38, "from_the_added_atom_angstrom": 1.8, "bonds": "Si at 1.69, Ir at 1.83 Å"}, {"atom": "O67", "spin": 0.15, "from_the_added_atom_angstrom": 1.9, "bonds": "Ir at 1.88, Hf at 2.29, Hf at 2.43, Hf at 2.81 Å"}], "other_minima": [{"uncorrected_energy_over_this_in_hse06_ev": 0.1, "unpaired_electrons": 0}], "unpaired_electrons_tried_in_either_method": [0, 2, 4], "starts": {"HSE06": 2, "r²SCAN": 10}, "largest_force_ev_per_angstrom": 0.017, "relaxed_positions_of_atoms_that_moved_over_0.15_angstrom": {"Hf1": [11.54, 11.27, 8.53], "Hf13": [5.56, 2.35, 0.6], "O19": [1.14, 0.71, 8.64], "O20": [11.43, 3.08, 7.69], "O21": [1.08, 6.91, 9.83], "O23": [0.62, 4.58, 5.83], "O25": [3.3, 10.83, 4.0], "O34": [3.6, 0.99, 7.89], "O35": [2.17, 8.8, 2.8], "O38": [7.4, 2.99, 0.23], "O39": [1.35, 7.73, 7.37], "O52": [6.17, 0.8, 7.86], "O53": [11.14, 2.45, 5.12], "O64": [10.41, 0.87, 9.79], "O67": [9.61, 0.73, 7.35], "O71": [1.86, 6.67, 4.94], "O72": [10.39, 10.52, 0.64], "O77": [0.17, 5.48, 3.34], "Si97": [4.82, 0.19, 7.29], "Si99": [2.06, 9.81, 4.03], "Si100": [0.43, 3.05, 6.21], "Si101": [2.18, 1.7, 7.95], "Si102": [0.46, 5.89, 4.88], "Ir108": [9.91, 2.29, 8.35]}}, {"charge": "0", "unpaired_electrons": 1, "carriers": "on or beside the defect", "lowest_of_the_charges_tried_at_fermi_levels": "above 1.55 eV and below 2.71 eV", "formation_energy_in_r2scan_ev": 9.93, "bonds_of_the_added_Ir": "O at 1.90, O at 1.92, O at 1.98, O at 1.99, O at 2.12, O at 2.23 Å", "atoms_with_most_spin": [{"atom": "Ir108", "spin": 0.61}, {"atom": "O20", "spin": 0.18, "from_the_added_atom_angstrom": 1.9, "bonds": "Si at 1.65, Ir at 1.90 Å"}], "unpaired_electrons_tried_in_either_method": [1, 3, 5], "starts": {"HSE06": 1, "r²SCAN": 11}, "largest_force_ev_per_angstrom": 0.01, "relaxed_positions_of_atoms_that_moved_over_0.15_angstrom": {"Hf1": [11.5, 11.31, 8.5], "O19": [1.15, 0.7, 8.63], "O20": [11.47, 3.11, 7.7], "O21": [1.09, 6.93, 9.83], "O23": [0.6, 4.58, 5.81], "O25": [3.28, 10.82, 3.99], "O34": [3.58, 0.99, 7.87], "O35": [2.16, 8.78, 2.79], "O39": [1.34, 7.74, 7.36], "O52": [6.15, 0.77, 7.85], "O53": [11.15, 2.44, 5.08], "O56": [2.59, 9.05, 5.49], "O64": [10.41, 0.82, 9.81], "O67": [9.57, 0.65, 7.37], "O71": [1.86, 6.66, 4.93], "O74": [0.5, 10.22, 4.21], "O77": [0.17, 5.49, 3.32], "Si99": [2.05, 9.79, 4.03], "Si100": [0.39, 3.04, 6.23], "Si101": [2.16, 1.71, 7.93], "Si102": [0.45, 5.88, 4.88], "Si107": [2.36, 7.55, 6.17], "Ir108": [9.9, 2.26, 8.34]}}, {"charge": "−1", "unpaired_electrons": 0, "carriers": "on or beside the defect", "lowest_of_the_charges_tried_at_fermi_levels": "above 2.71 eV and below 3.69 eV", "formation_energy_in_r2scan_ev": 12.01, "correction_included_in_hse06_ev": 0.26, "bonds_of_the_added_Ir": "O at 1.96, O at 2.00, O at 2.02, O at 2.02, O at 2.13, O at 2.24 Å", "unpaired_electrons_tried_in_either_method": [0, 2, 4], "starts": {"HSE06": 1, "r²SCAN": 16}, "largest_force_ev_per_angstrom": 0.047, "relaxed_positions_of_atoms_that_moved_over_0.15_angstrom": {"Hf1": [11.65, 11.27, 8.6], "Hf17": [9.22, 2.0, 5.22], "O19": [1.34, 0.58, 8.63], "O20": [11.63, 2.72, 7.66], "O21": [1.03, 6.86, 9.83], "O23": [0.44, 4.5, 5.83], "O25": [3.16, 10.77, 4.02], "O27": [8.97, 8.33, 10.27], "O30": [0.13, 10.94, 6.72], "O31": [4.68, 10.4, 7.45], "O34": [3.6, 1.13, 7.78], "O35": [2.12, 8.71, 2.78], "O36": [5.17, 0.83, 10.61], "O39": [1.33, 7.7, 7.38], "O49": [9.96, 11.7, 4.7], "O52": [6.14, 0.82, 7.71], "O53": [11.12, 2.35, 5.02], "O54": [9.61, 10.33, 8.67], "O56": [2.6, 8.93, 5.48], "O57": [9.1, 3.2, 6.88], "O60": [7.93, 2.05, 9.0], "O67": [9.24, 0.81, 7.0], "O71": [1.84, 6.52, 5.0], "O74": [0.45, 10.06, 4.29], "O77": [0.15, 5.45, 3.33], "O78": [9.28, 5.95, 6.97], "O88": [4.71, 0.21, 5.54], "O89": [3.7, 6.83, 6.74], "Si90": [9.35, 8.72, 8.76], "Si97": [4.76, 0.25, 7.19], "Si99": [1.99, 9.67, 4.06], "Si100": [0.38, 2.92, 6.2], "Si102": [0.4, 5.8, 4.89], "Si107": [2.35, 7.44, 6.2], "Ir108": [9.84, 2.16, 8.37]}}, {"charge": "−2", "unpaired_electrons": 1, "carriers": "on or beside the defect", "lowest_of_the_charges_tried_at_fermi_levels": "above 3.69 eV and below 4.07 eV", "formation_energy_in_r2scan_ev": 14.61, "correction_included_in_hse06_ev": 0.59, "bonds_of_the_added_Ir": "O at 1.89, O at 1.92, O at 2.07, O at 2.12, Hf at 2.81 Å", "atoms_with_most_spin": [{"atom": "Ir108", "spin": 0.71}, {"atom": "O67", "spin": 0.12, "from_the_added_atom_angstrom": 1.9, "bonds": "Ir at 1.92, Hf at 2.13, Hf at 2.23 Å"}], "other_minima": [{"uncorrected_energy_over_this_in_hse06_ev": 0.08, "unpaired_electrons": 1}], "unpaired_electrons_tried_in_either_method": [1, 3], "starts": {"HSE06": 3, "r²SCAN": 21}, "largest_force_ev_per_angstrom": 0.031, "relaxed_positions_of_atoms_that_moved_over_0.15_angstrom": {"Hf1": [11.41, 11.52, 8.61], "Hf2": [4.76, 10.09, 5.29], "Hf3": [6.83, 8.42, 3.33], "Hf4": [6.26, 1.9, 4.87], "Hf6": [10.28, 3.26, 0.91], "Hf11": [6.36, 10.86, 0.53], "Hf12": [8.31, 10.61, 5.34], "Hf13": [6.2, 2.61, 1.59], "Hf14": [7.95, 11.8, 8.81], "Hf16": [7.74, 4.19, 6.9], "Hf17": [9.37, 1.54, 3.75], "O18": [7.48, 10.62, 7.11], "O19": [1.04, 0.93, 8.63], "O20": [11.23, 3.3, 7.35], "O21": [1.05, 7.1, 9.88], "O22": [1.54, 2.13, 6.24], "O23": [0.53, 4.38, 5.38], "O25": [3.2, 10.85, 4.24], "O26": [9.73, 3.69, 9.94], "O28": [9.82, 1.22, 1.64], "O29": [9.41, 5.88, 3.58], "O30": [0.14, 11.16, 6.71], "O31": [4.7, 10.43, 7.43], "O32": [10.25, 5.21, 1.14], "O33": [7.36, 1.85, 3.0], "O34": [3.43, 1.01, 7.64], "O35": [2.26, 8.78, 2.86], "O36": [5.59, 1.04, 11.83], "O37": [0.63, 9.66, 9.18], "O38": [7.81, 3.16, 0.44], "O39": [1.37, 7.79, 7.41], "O40": [2.63, 3.8, 2.7], "O42": [5.66, 8.44, 6.24], "O43": [0.51, 2.93, 1.32], "O44": [7.97, 3.78, 4.79], "O47": [8.24, 11.82, 10.99], "O48": [2.83, 3.07, 0.09], "O49": [10.13, 11.41, 4.44], "O51": [4.89, 3.72, 9.52], "O52": [5.97, 0.71, 8.29], "O53": [10.82, 2.28, 4.87], "O56": [2.82, 8.89, 5.57], "O57": [6.23, 2.93, 6.43], "O59": [4.83, 8.49, 3.86], "O60": [7.94, 2.05, 9.15], "O61": [6.11, 5.53, 7.11], "O62": [3.19, 5.47, 9.72], "O63": [4.94, 2.65, 3.49], "O64": [10.59, 0.61, 10.28], "O65": [5.44, 7.58, 9.05], "O66": [4.77, 9.85, 1.12], "O67": [9.49, 0.74, 7.61], "O71": [1.85, 6.6, 5.04], "O72": [10.22, 10.41, 1.19], "O74": [0.59, 9.81, 4.5], "O75": [7.48, 9.74, 1.76], "O76": [9.48, 3.43, 2.8], "O78": [8.88, 5.69, 6.51], "O79": [6.55, 10.33, 4.33], "O80": [7.12, 6.87, 4.69], "O81": [7.91, 7.23, 1.81], "O82": [2.42, 3.22, 8.51], "O83": [10.6, 7.71, 1.99], "O84": [10.01, 9.51, 6.05], "O85": [8.59, 8.84, 4.21], "O86": [8.0, 0.85, 5.12], "O87": [4.92, 4.21, 1.61], "O88": [5.11, 0.41, 5.69], "O89": [3.71, 6.69, 6.77], "Si92": [3.31, 3.79, 9.71], "Si93": [0.55, 8.12, 8.74], "Si94": [10.57, 6.18, 2.39], "Si95": [9.85, 11.83, 0.57], "Si96": [11.14, 10.54, 5.43], "Si97": [4.8, 0.28, 7.33], "Si98": [4.2, 4.07, 3.06], "Si99": [2.15, 9.63, 4.21], "Si100": [0.15, 2.93, 5.94], "Si102": [0.45, 5.85, 4.78], "Si105": [1.9, 3.74, 1.25], "Si106": [8.48, 4.55, 3.47], "Si107": [2.42, 7.45, 6.27], "Ir108": [9.67, 2.57, 8.14]}}, {"charge": "−3", "unpaired_electrons": 0, "carriers": "on or beside the defect", "lowest_of_the_charges_tried_at_fermi_levels": "above 4.07 eV", "formation_energy_in_r2scan_ev": 17.84, "correction_included_in_hse06_ev": 1.39, "bonds_of_the_added_Ir": "O at 1.93, O at 2.00, O at 2.09, O at 2.21, Hf at 2.64 Å", "unpaired_electrons_tried_in_either_method": [0, 2, 4], "starts": {"HSE06": 2, "r²SCAN": 22}, "largest_force_ev_per_angstrom": 0.033, "relaxed_positions_of_atoms_that_moved_over_0.15_angstrom": {"Hf1": [11.35, 11.59, 8.43], "Hf2": [4.75, 10.04, 5.26], "Hf3": [6.85, 8.4, 3.32], "Hf4": [6.28, 1.92, 4.84], "Hf6": [10.28, 3.31, 0.91], "Hf9": [5.78, 5.72, 9.12], "Hf10": [6.19, 9.09, 8.06], "Hf11": [6.38, 10.84, 0.54], "Hf12": [8.31, 10.61, 5.34], "Hf13": [6.22, 2.6, 1.55], "Hf16": [7.84, 4.1, 6.9], "Hf17": [9.37, 1.46, 3.65], "O18": [7.43, 10.58, 7.09], "O19": [1.13, 0.82, 8.53], "O20": [11.2, 2.9, 7.34], "O21": [0.78, 7.44, 10.23], "O22": [1.56, 2.15, 6.12], "O23": [0.16, 4.31, 5.45], "O25": [3.13, 10.67, 4.25], "O26": [9.76, 3.72, 9.96], "O28": [9.84, 1.21, 1.56], "O30": [0.16, 11.21, 6.54], "O31": [4.65, 10.46, 7.38], "O32": [10.28, 5.25, 1.21], "O33": [7.37, 1.83, 2.95], "O34": [3.48, 1.12, 7.53], "O35": [2.28, 8.56, 2.91], "O36": [5.6, 1.03, 11.79], "O37": [0.57, 9.76, 9.03], "O38": [7.84, 3.21, 0.45], "O39": [1.48, 7.65, 7.68], "O40": [2.65, 3.81, 2.7], "O42": [5.63, 8.43, 6.24], "O44": [7.95, 3.76, 4.77], "O47": [8.26, 11.75, 10.99], "O48": [2.71, 3.26, 0.03], "O49": [10.11, 11.33, 4.32], "O50": [3.2, 7.25, 0.37], "O51": [4.58, 4.2, 9.42], "O52": [5.98, 0.7, 8.19], "O53": [10.84, 2.13, 4.75], "O55": [1.47, 5.37, 0.91], "O56": [2.75, 8.7, 5.62], "O57": [6.24, 2.92, 6.42], "O58": [11.0, 7.04, 5.38], "O60": [7.82, 1.98, 9.29], "O61": [6.22, 5.55, 7.07], "O62": [2.42, 5.55, 9.57], "O63": [4.96, 2.65, 3.47], "O64": [10.56, 0.61, 10.15], "O65": [5.44, 7.64, 9.08], "O66": [4.81, 9.79, 1.18], "O67": [9.37, 0.62, 7.44], "O68": [6.64, 5.76, -0.06], "O71": [1.81, 6.32, 5.35], "O72": [10.31, 10.41, 1.12], "O74": [0.54, 9.65, 4.47], "O75": [7.54, 9.73, 1.77], "O76": [9.48, 3.41, 2.8], "O77": [0.29, 5.7, 3.31], "O78": [8.94, 5.65, 6.52], "O79": [6.53, 10.29, 4.31], "O80": [7.14, 6.87, 4.7], "O81": [7.96, 7.23, 1.83], "O82": [2.3, 3.21, 8.43], "O84": [10.0, 9.55, 6.08], "O85": [8.59, 8.83, 4.24], "O86": [7.99, 0.82, 5.05], "O87": [4.94, 4.2, 1.58], "O88": [5.11, 0.39, 5.6], "O89": [3.79, 6.62, 6.87], "Si92": [3.0, 4.03, 9.61], "Si93": [0.48, 8.19, 8.82], "Si94": [10.6, 6.2, 2.47], "Si95": [9.88, 11.82, 0.49], "Si96": [11.13, 10.5, 5.35], "Si97": [4.79, 0.3, 7.24], "Si98": [4.22, 4.07, 3.03], "Si99": [2.11, 9.42, 4.24], "Si100": [0.06, 2.78, 5.91], "Si101": [2.03, 1.81, 7.66], "Si102": [0.35, 5.8, 4.92], "Si103": [1.95, 6.49, 10.79], "Si105": [1.84, 3.83, 1.28], "Si106": [8.5, 4.53, 3.47], "Si107": [2.43, 7.3, 6.45], "Ir108": [9.5, 2.48, 8.15]}}]}